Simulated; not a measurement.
{"formula": "CuNb13O33", "space_group": "C2/m", "property": "point defect", "of": {"defect": "Cu on Nb's site", "site": ["Nb", "4i", 0.1389, 0, 0.9665]}, "method": {"name": "HSE06 supercell at one k-point, with the atoms held where r²SCAN left them after a search in PBEsol, and corrected for its size", "program": "VASP 6.6.1, with our DFT code for the band gap and the permittivities, and pydefect 0.10.1 for the correction"}, "notes": ["Only the nearest neighbours are listed, so longer bonds may be left out.", "The remaining notes are on the crystal's structure and ground state.", "r²SCAN binds monovalent Cu in oxides too weakly against divalent Cu and the metal, by about 0.1 eV for each Cu atom in our test against measurement. So it makes Cu₂O unstable against CuO and Cu, though the real one is stable.", "r²SCAN puts Cu's and Ag's filled d levels too high, so such a compound's gap is typically 0.8 to 1.5 eV too narrow, and can close."], "caution": "Some of these results are doubtful; see the notes after them.", "values": {"host_band_gap_eV": 1.97, "stable_charges": null, "transition_levels": [{"charges": "0/-1", "above_valence_band_eV": null, "below_conduction_band_eV": null}, {"charges": "-1/-2", "above_valence_band_eV": null, "below_conduction_band_eV": null}, {"charges": "-2/-3", "above_valence_band_eV": null, "below_conduction_band_eV": null}]}, "structure": {"cell": {"a": 22.619, "b": 3.811, "c": 15.502, "beta": 91.55}, "sites": [["Cu", "2a", 0, 0, 0], ["Nb", "2c", 0, 0, 0.5], ["Nb", "4i", 0.0694, 0, 0.7285], ["Nb", "4i", 0.088, 0, 0.1805], ["Nb", "4i", 0.1389, 0, 0.9665], ["Nb", "4i", 0.156, 0, 0.4082], ["Nb", "4i", 0.2242, 0, 0.6384], ["Nb", "4i", 0.2927, 0, 0.8726], ["O", "2d", 0, 0.5, 0.5], ["O", "4i", 0.0125, 0, 0.2116], ["O", "4i", 0.0345, 0, 0.6198], ["O", "4i", 0.0731, 0, 0.0486], ["O", "4i", 0.0825, 0, 0.4531], ["O", "4i", 0.102, 0, 0.8649], ["O", "4i", 0.129, 0, 0.2896], ["O", "4i", 0.1526, 0, 0.6931], ["O", "4i", 0.1821, 0, 0.113], ["O", "4i", 0.1959, 0, 0.5267], ["O", "4i", 0.2235, 0, 0.9307], ["O", "4i", 0.2512, 0, 0.3624], ["O", "4i", 0.2664, 0, 0.7637], ["O", "4i", 0.3201, 0, 0.5989], ["O", "4i", 0.3456, 0, 0.0028], ["O", "4i", 0.3884, 0, 0.8336], ["O", "4i", 0.4294, 0, 0.2536]], "relaxed_in": "r²SCAN", "starting_structure": "a measured one from the Crystallography Open Database"}, "ground_state": {"method": "r²SCAN", "program": "our DFT code", "energy_above_hull_meV_per_atom": 3, "magnetic_order": "none"}, "notes_on_the_results": {"notes": ["By its imaginary polar vibration the perfect crystal would distort at 0 K, and these numbers are for the undistorted form.", "Charges from −2 to −4 were calculated, in a supercell of 141 atoms whose images lie 11.4 Å apart. There, at one mean-value k-point, away from Γ, VASP relaxed twelve defect structures with PBEsol, and then, with r²SCAN, the best at each charge that the defect held. A relaxation stops, often at its first step in the second functional, once it is predicted to gain under 4 meV more in the first or 8 meV in the second, and that gain is counted. One that runs out of steps may have up to 50 meV left. The size correction (after Kumagai and Oba) uses a static permittivity taken as 42 to over 200 by axis. In our DFT code's perturbation theory with r²SCAN a polar vibration is imaginary, at 131i cm⁻¹, so the crystal has no static permittivity of its own, and that vibration is taken as real and very soft. Of two sites it is on the one that is lowest at a charge of −4, by 1.78 eV in PBEsol. Its other charges were started only there, and on another site its levels may differ. Of the seven sites that Nb has, only three were calculated.", "VASP then ran HSE06 on three of the defect's structures and on the perfect cell, with the atoms held. Those are the states that were stable in r²SCAN or might become so, with any other spin that lay lowest in PBEsol but that neither of the two could hold, and the hybrid hasn't tested any other charge. The valence-band top is the perfect cell's highest level, moved by r²SCAN's step from its k-point to the true top, and the gap of 2.0 eV is HSE06's by our DFT code.", "As the Fermi level rises through the gap, the defect's charge seems to go from 0 to −1, then −2, then −3. (0/−1) isn't settled: at a charge of 0, a further hole may well be held like the one before it, but this method can't show by how much. (−1/−2) isn't settled: at a charge of −1, a further hole may well be held like the one before it, but this method can't show by how much. (−2/−3) isn't settled: at a charge of −2, a further hole may well be held like the one before it, but this method can't show by how much. It isn't known whether the defect can turn positive.", "Counting from the valence-band top, the study from r²SCAN's energies, in the same gap, has (0/−1) not settled; (−1/−2) not settled; (−2/−3) at 0.30 eV; (−3/−4) at 1.95 eV. Not all of that study's levels are settled.", "At a charge of −3, with one unpaired electron and 77% of the atoms' spin on one Cu, it has 5 O at 1.89 to 2.06 Å, where Nb had 5 O at 1.76 to 2.01 Å.", "At a charge of −3, HSE06 leaves a force of 1.4 eV/Å, net of any in the perfect cell, on an atom, so that state might gain up to some tenths of an eV by relaxing.", "It didn't settle on every site, so a lower one may have been missed. Where Cu has a partly filled d or f shell, its levels are less sure, since its structures and spins come from semilocal functionals, and a hybrid too can misplace such a shell. Not every starting structure settled in the search for a distortion that traps a hole at a charge of −4, so a lower state at a charge of −3 may have been missed.", "These further numbers aren't settled. By HSE06's own states, at −2, −3 and −4, (−2/−3) lies 0.55 eV inside the valence band."], "on_the_method": {"known_error": "This sort of defect wasn't checked systematically, but donors' levels deeper than 0.1 eV were 0.3 eV from measured ones on average, and anion vacancies' 0.5 eV."}}, "run_times": {"this_property": ["Our DFT code, r²SCAN single point (47 atoms, 20 k-points): 11 s on 16 vCPUs (AMD EPYC).", "Our DFT code, HSE06 single point with band energies (47 atoms, 20 k-points, bands at 3 k-points): 8.5 min on 32 vCPUs (Intel Xeon).", "Our DFT code, r²SCAN single point with band energies (47 atoms, 40 k-points, bands at 4 k-points): 11 s on 16 vCPUs (AMD EPYC).", "Our DFT code, r²SCAN DFPT Γ-point phonons, permittivity and Born charges with their ground state (47 atoms, 40 k-points, further k-points of its own for the field's response): 9.4 min on 16 vCPUs (AMD EPYC).", "pydefect, finite-size charge corrections, 17 runs: 2 to 6 s each on 4 vCPUs, summing to 54 s.", "Its runs, timed or not, include those on the perfect crystal, and the semilocal search for the defect's structures."]}}